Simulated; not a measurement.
{"formula": "Hf2Nb2Rh", "space_group": "I4/mmm", "property": "Bader charges", "method": {"name": "r²SCAN, with Bader's analysis of the density", "program": "our DFT code", "known_error": "In our tests on over 100 crystals, our DFT code's and VASP's mean charges of an element differed by 0.01 e in the median, and by about 0.3 e at most, in perchlorates, where our DFT code's match a calculation with all the electrons."}, "notes": ["A Bader charge is not an oxidation state: in a salt it's usually smaller, and in an alloy it also counts how the atoms share the space.", "Our own script averages the atoms' charges, and gives any maximum of the density on a bond between two like atoms of a non-metal or metalloid to those atoms.", "Electrons between the atoms, as in an electride, count as an atom's unless the density has a maximum there.", "The values leave out spin–orbit coupling."], "structure": {"cell": {"a": 3.312, "c": 16.665}, "sites": [["Hf", "4e", 0, 0, 0.4033], ["Nb", "4e", 0, 0, 0.2049], ["Rh", "2a", 0, 0, 0]], "relaxed_in": "r²SCAN", "starting_structure": "a calculated one from the Alexandria database"}, "values": {"mean_charges_e": {"Hf": 1.12, "Nb": -0.28, "Rh": -1.68}, "mean_basin_volumes_Å3": {"Hf": 15.4, "Nb": 19.1, "Rh": 22.4}}, "ground_state": {"method": "r²SCAN", "program": "our DFT code", "energy_above_hull_meV_per_atom": 0, "magnetic_order": "none"}, "run_times": {"this_property": ["Our DFT code, r²SCAN single point with Bader charges (5 atoms, 1,125 k-points): 19 s on 4 vCPUs (AMD EPYC)."]}}